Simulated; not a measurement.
{"formula": "CaMgS2", "space_group": "Cmcm", "property": "orbital make-up of the electronic states", "method": {"name": "r²SCAN, with Löwdin's projections of the states", "program": "our DFT code", "known_error": "In our tests on 61 crystals, our DFT code and VASP agreed within 0.05 eV on a centre and 1 point on a share nine times in ten, but another choice of orbitals often changes a share by 10 to 60% of itself, and typically moves a centre by 0.1 eV, or by 0.3 for an early metal's d and 0.7 for a metal's p."}, "notes": ["Our DFT code projects the states on free atoms' orbitals, made orthogonal by Löwdin's method, and our own script averages over energy, so counts and shares are approximate.", "A shell's centre is the mean energy of the middle 80% of its filled states, over all its element's atoms, and its marks are the means around their 10% and 90% points. Its count includes its share of the bonds, so a formally empty shell has one too.", "Energies are from the valence-band top, and states are counted down to −17 eV. A shell may have gaps between its marks, so its centre is a mean and needn't be a level. Weight in a distant band can pull a mark far out, and the centre too.", "The shares of the highest filled and the lowest empty state are means over any states that are degenerate with them. Those within 0.3 eV can differ, since a flatter band nearby can outweigh that state.", "The rest of the states lies in shells that aren't named, such as most elements' outer s, or in no orbital, as between the atoms. Most metals' empty p shells aren't projected on, so their neighbours' counts and shares take in part of that weight.", "The empty d shell of Ca is projected on for the shares, and not for the counts.", "The d shell of Ca is wide enough to take in part of the neighbours' states, so its weight in the filled states can be too high.", "The remaining notes are on the crystal's structure and ground state.", "The gap in r²SCAN is typically 20 to 30% too narrow, by our tests."], "caution": "The crystal's structure or ground state is in some doubt; see the notes after the results.", "values": {"filled_shells": {"S 3p": {"electrons_per_atom": 5.4, "centre_eV": -1.72, "lower_mark_eV": -3.2, "upper_mark_eV": -0.5}}, "shares_within_0.3_eV_of_the_valence_band_top_percent": {"S 3p": 94, "Ca 3d": 4, "the rest": 2}, "shares_within_0.3_eV_of_the_conduction_band_bottom_percent": {"Ca 3d": 76, "S 3p": 4, "the rest": 20}, "shares_of_the_highest_filled_state_percent": {"S 3p": 98, "the rest": 1}, "shares_of_the_lowest_empty_state_percent": {"Ca 3d": 82, "S 3p": 3, "the rest": 15}}, "structure": {"cell": {"a": 4.065, "b": 15.87, "c": 5.525}, "sites": [["Ca", "4c", 0, 0.1842, 0.25], ["Mg", "4c", 0, 0.42, 0.25], ["S", "4c", 0, 0.572, 0.25], ["S", "4c", 0, 0.8201, 0.25]], "relaxed_in": "r²SCAN", "starting_structure": "a calculated one from the Alexandria database"}, "ground_state": {"method": "r²SCAN", "program": "our DFT code", "energy_above_hull_meV_per_atom": 96, "magnetic_order": "none"}, "notes_on_the_results": {"notes": ["The remaining notes are on the crystal's structure and ground state.", "Another structure of this formula, one from the Materials Project in space group R-3m, lies 67 meV per atom below the crystal."]}, "run_times": {"this_property": ["Our DFT code, r²SCAN single point with density of states, 2 runs (8 atoms, 245 k-points, 1,960-point k-mesh for the density of states): 9 to 10 s each on 16 vCPUs (AMD EPYC).", "Of these, the runs added for the analysis of the shells (methods run: r²SCAN) used 2.7 vCPU-minutes.", "Of these, the runs added for the analysis of the band edges (methods run: r²SCAN) used 2.4 vCPU-minutes.", "A calculation may also rest on runs that weren't added for it."]}}